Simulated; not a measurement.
{"formula": "SnSb2Se5", "space_group": "P1", "property": "Raman spectrum", "method": {"name": "harmonic modes at Γ, from force constants by displacements in r²SCAN+rVV10, and Born charges and Raman tensors by perturbation theory in r²SCAN, with Placzek's formula for a powder's areas at 532 nm and 300 K, off resonance", "program": "The DFT code, with our own scripts for the modes, their symmetries and their areas", "known_error": "In our tests on 40 insulators, half of 110 measured Raman lines were met within 1.4%, and nine in ten within 7%; the line of largest area was the one that is measured strongest in 8 of 10 crystals (whose spectra we took from memory), and no efficiency was set against a measured one."}, "notes": ["Strongest means of largest area. Widths aren't calculated, and a narrow line may stand taller.", "Only a few kinds of bond are examined in naming a mode's motion, so it may also stretch others.", "Stability away from Γ wasn't calculated.", "The values leave out spin–orbit coupling.", "The remaining notes are on the crystal's structure and ground state.", "The gap in r²SCAN+rVV10 is typically 20 to 30% too narrow, by our tests."], "caution": "Some of these results are doubtful; see the notes after them.", "structure": {"cell": {"a": 6.834, "b": 6.534, "c": 7.131, "alpha": 118.77, "beta": 90.09, "gamma": 105.48}, "sites": [["Sn", "1a", 0, 0, 0], ["Sb", "1a", 0.1141, 0.8046, 0.3831], ["Sb", "1a", 0.4956, 0.9847, 0.8125], ["Se", "1a", 0.3415, 0.2327, 0.6982], ["Se", "1a", 0.3703, 0.1663, 0.1869], ["Se", "1a", 0.8129, 0.9282, 0.2848], ["Se", "1a", 0.8602, 0.2983, 0.9513], ["Se", "1a", 0.9429, 0.621, 0.6249]], "relaxed_in": "r²SCAN+rVV10", "starting_structure": "a calculated one from the Alexandria database"}, "values": {"lines_allowed_by_symmetry": 21, "strongest_line_cm-1": 175, "strongest_line_percent_of_area": 14, "strongest_line_efficiency_1e-9_per_cm_per_sr": 4200, "total_efficiency_1e-9_per_cm_per_sr": 30000, "lines": [{"frequency_cm-1": 36, "symmetry": "A", "area_percent_of_strongest": null, "kinetic_energy_and_motion": "Se 59%, Sb 37%"}, {"frequency_cm-1": 44, "symmetry": "A", "area_percent_of_strongest": null, "kinetic_energy_and_motion": "Se 53%, Sb 34%"}, {"frequency_cm-1": 55, "symmetry": "A", "area_percent_of_strongest": 6, "kinetic_energy_and_motion": "Se 69%, Sb 18%"}, {"frequency_cm-1": 60, "symmetry": "A", "area_percent_of_strongest": 46, "kinetic_energy_and_motion": "Se 57%, Sb 34%"}, {"frequency_cm-1": 63, "symmetry": "A", "area_percent_of_strongest": 61, "kinetic_energy_and_motion": "Se 90%"}, {"frequency_cm-1": 69, "symmetry": "A", "area_percent_of_strongest": 51, "kinetic_energy_and_motion": "Se 75%"}, {"frequency_cm-1": 77, "symmetry": "A", "area_percent_of_strongest": 22, "kinetic_energy_and_motion": "Se 74%, Sb 23%"}, {"frequency_cm-1": 82, "symmetry": "A", "area_percent_of_strongest": 44, "kinetic_energy_and_motion": "Se 55%, Sb 26%, Sn 18%"}, {"frequency_cm-1": 92, "symmetry": "A", "area_percent_of_strongest": 79, "kinetic_energy_and_motion": "Se 67%, Sb 25%"}, {"frequency_cm-1": 107, "symmetry": "A", "area_percent_of_strongest": 36, "kinetic_energy_and_motion": "Se 46%, Sb 36%, Sn 18%"}, {"frequency_cm-1": 113, "symmetry": "A", "area_percent_of_strongest": 8, "kinetic_energy_and_motion": "Se 53%, Sb 32%"}, {"frequency_cm-1": 175, "symmetry": "A", "area_percent_of_strongest": 100, "kinetic_energy_and_motion": "Se 66%, Sb 31%; stretches Sb–Se"}, {"frequency_cm-1": 181, "symmetry": "A", "area_percent_of_strongest": 49, "kinetic_energy_and_motion": "Se 65%, Sb 34%; stretches Sb–Se"}, {"frequency_cm-1": 186, "symmetry": "A", "area_percent_of_strongest": 37, "kinetic_energy_and_motion": "Se 94%; stretches Sn–Se"}, {"frequency_cm-1": 194, "symmetry": "A", "area_percent_of_strongest": 29, "kinetic_energy_and_motion": "Se 64%, Sb 26%; stretches Sb–Se"}, {"frequency_cm-1": 199, "symmetry": "A", "area_percent_of_strongest": 27, "kinetic_energy_and_motion": "Se 65%, Sb 26%; stretches Sb–Se"}, {"frequency_cm-1": 218, "symmetry": "A", "area_percent_of_strongest": 26, "kinetic_energy_and_motion": "Se 64%, Sb 30%; stretches Sb–Se"}, {"frequency_cm-1": 230, "symmetry": "A", "area_percent_of_strongest": 9, "kinetic_energy_and_motion": "Se 62%, Sb 21%, Sn 17%; stretches Sb–Se and Sn–Se"}, {"frequency_cm-1": 235, "symmetry": "A", "area_percent_of_strongest": 15, "kinetic_energy_and_motion": "Se 54%, Sn 33%; stretches Sn–Se"}, {"frequency_cm-1": 242, "symmetry": "A", "area_percent_of_strongest": 52, "kinetic_energy_and_motion": "Se 58%, Sb 28%; stretches Sb–Se"}, {"frequency_cm-1": 247, "symmetry": "A", "area_percent_of_strongest": 22, "kinetic_energy_and_motion": "Se 54%, Sn 39%; stretches Sn–Se"}], "optical_modes_by_where_symmetry_allows_them": {"Raman and infrared": "21A"}, "mean_electronic_permittivity": 6.94}, "ground_state": {"method": "r²SCAN+rVV10", "program": "dft", "energy_above_hull_meV_per_atom": 107, "magnetic_order": "none"}, "notes_on_the_results": {"notes": ["Its lines under 50 cm⁻¹ aren't counted among the strongest, in the shares or in the efficiencies. They lie close to the laser's own line, and their areas go nearly as the inverse square of an unsure frequency. As calculated, and in percent of the strongest line above 50 cm⁻¹, those areas are 30 at 36 and 8 at 44 cm⁻¹.", "The line at 92 cm⁻¹ is 79% as strong as the strongest, so the calculation's error could make them change places.", "In the vibration at 175 cm⁻¹, with the largest move of an atom taken as 0.1 Å, the first-order changes of length include 0.00 to +0.07 Å for Sn–Se (2.54 to 2.57 Å long, and changing most at 2.57) and −0.07 to +0.15 Å for Sb–Se (2.56 to 2.65 Å long, and changing most at 2.65).", "For the three strongest lines above 50 cm⁻¹, the sites with at least 15% of the kinetic energy are: Se5 (35%) and Sb1 (26%) in the A line at 175 cm⁻¹; Se2 (35%), Sb2 (18%) and Se4 (16%) in the A line at 92 cm⁻¹; Se1 (35%) and Se5 (28%) in the A line at 63 cm⁻¹. An element's sites are numbered in the structure's order.", "With a least direct gap of only 1.71 eV in r²SCAN+rVV10, the Raman strengths are rough, and in our test a gap of 1.2 eV gave ZnO the wrong strongest line. They grow fast as a gap narrows, so any error in the gap shows in them, and a laser of 2.33 eV that is near the real gap, or above it, gives other strengths, by resonance.", "Polar modes are given at their transverse frequencies, with only the Raman area that is scattered within about 15 cm⁻¹ of those. Their longitudinal and oblique waves scatter at other frequencies, up to 252 cm⁻¹, and are left out of the lines, the total and the shares."]}, "run_times": {"this_property": ["r²SCAN+rVV10 finite-difference Γ-point phonons with their ground state (8 atoms, 4×4×4 k-mesh): 3.9 min on 16 vCPUs (Intel Xeon).", "r²SCAN DFPT permittivity and Born charges with their ground state (8 atoms, 4×4×4 k-mesh, 6×6×6 k-mesh for the density and further k-points of its own for the field's response): 3.7 min on 16 vCPUs (Intel Xeon).", "r²SCAN DFPT Raman tensors and χ⁽²⁾ with their ground state (8 atoms, 4×4×4 k-mesh, 252-point k-mesh for the density and further k-points of its own for the field's response): 7.8 min on 16 vCPUs (AMD EPYC).", "Together these used 4.1 vCPU-hours."]}}